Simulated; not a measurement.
{"series": "Ions by the loss of Cl from SnClₙ, in the gas", "what_changes": "the number of Cl ligands, n", "about": "These values are gathered from the members' own records, and the series may have further members that aren't given here. A pair of members is compared in the methods that have both. The methods disagree on it if two put it in opposite orders, each by more than any stated margin, and it's otherwise too close to tell if one is within that margin. Signs are counted likewise. A percentage is null where the mean size is within the margin. Agreement between methods doesn't show that they're right.", "quantities": [{"quantity": "the threshold at 0 K of dissociative attachment, with the electron on what is lost, in eV", "methods_and_checks": ["A threshold is the least energy that an electron has to bring for the parts at rest, with no barrier or resonance calculated, and a negative one means that the step gives out energy. Single points in PySCF, in a triple-zeta basis with diffuse functions (quadruple zeta for CCSD(T)), on ωB97X-D3(BJ) structures, with a shared spin–orbit shift and, unless the value is vertical, zero-point energy. A member may never have been made. Each ion has the lowest form that any start reached. Other isomers weren't searched for, and may lie lower. Thresholds of attachment aren't checked against measurements."], "members": [{"member": "e⁻ + SnCl → Sn + Cl⁻", "note": "One determinant may give only part of the spin–orbit lowering of the free Sn, so thresholds that produce it may be too high.", "ωB97M-V": 0.3, "PBE0-D3(BJ)": 0.37, "r²SCAN-D4": 0.39, "B2GP-PLYP-D3(BJ)": 0.35, "CCSD(T)": 0.28}, {"member": "e⁻ + SnCl2 → SnCl + Cl⁻", "ωB97M-V": 0.33, "PBE0-D3(BJ)": 0.4, "r²SCAN-D4": 0.4, "B2GP-PLYP-D3(BJ)": 0.4, "CCSD(T)": 0.37}, {"member": "e⁻ + SnCl3 → SnCl2 + Cl⁻", "ωB97M-V": -1.74, "PBE0-D3(BJ)": -1.61, "r²SCAN-D4": -1.56, "B2GP-PLYP-D3(BJ)": -1.77, "CCSD(T)": -1.76}, {"member": "e⁻ + SnCl4 → SnCl3 + Cl⁻", "ωB97M-V": -0.03, "PBE0-D3(BJ)": -0.04, "r²SCAN-D4": -0.11, "B2GP-PLYP-D3(BJ)": -0.02, "CCSD(T)": 0.07}], "agreement": {"margin": 0.05, "all methods": {"on_each_member's_sign": {"agree": 3, "disagree": 1}, "on_each_pair's_order": {"agree": 5, "disagree": 0, "too_close_to_tell": 1}}, "PBE0-D3(BJ) against ωB97M-V": {"on_each_member's_sign": {"agree": 3, "disagree": 0, "too_close_to_tell": 1}, "on_each_pair's_order": {"agree": 5, "disagree": 0, "too_close_to_tell": 1}, "mean_difference": 0.065, "mean_absolute_difference_as_percent_of_the_mean_size": 11.7, "mean_absolute_difference_in_changes_between_members_as_percent_of_their_mean_size": 6.4}, "r²SCAN-D4 against ωB97M-V": {"on_each_member's_sign": {"agree": 3, "disagree": 0, "too_close_to_tell": 1}, "on_each_pair's_order": {"agree": 5, "disagree": 0, "too_close_to_tell": 1}, "mean_difference": 0.065, "mean_absolute_difference_as_percent_of_the_mean_size": 17.5, "mean_absolute_difference_in_changes_between_members_as_percent_of_their_mean_size": 12.2}, "B2GP-PLYP-D3(BJ) against ωB97M-V": {"on_each_member's_sign": {"agree": 3, "disagree": 0, "too_close_to_tell": 1}, "on_each_pair's_order": {"agree": 5, "disagree": 0, "too_close_to_tell": 1}, "mean_difference": 0.025, "mean_absolute_difference_as_percent_of_the_mean_size": 6.7, "mean_absolute_difference_in_changes_between_members_as_percent_of_their_mean_size": 5.2}, "CCSD(T) against ωB97M-V": {"on_each_member's_sign": {"agree": 3, "disagree": 0, "too_close_to_tell": 1}, "on_each_pair's_order": {"agree": 5, "disagree": 0, "too_close_to_tell": 1}, "mean_difference": 0.025, "mean_absolute_difference_as_percent_of_the_mean_size": 7.5, "mean_absolute_difference_in_changes_between_members_as_percent_of_their_mean_size": 6.4}}}, {"quantity": "the threshold at 0 K of dissociative ionisation, in eV", "methods_and_checks": ["A threshold is the least energy that an electron has to bring for the parts at rest, with no barrier or resonance calculated, and a negative one means that the step gives out energy. Single points in PySCF, in a triple-zeta basis with diffuse functions (quadruple zeta for CCSD(T)), on ωB97X-D3(BJ) structures, with a shared spin–orbit shift and, unless the value is vertical, zero-point energy. A member may never have been made. Each ion has the lowest form that any start reached. Other isomers weren't searched for, and may lie lower. The check that follows covers only the members that are marked as within it. On 16 measured thresholds of dissociative ionisation (of halomethanes, three hydrides and three carbonyls), ωB97M-V is off by a mean of 0.25 eV (2.1%), which passes the limit of 3% that was set beforehand, as do its trends."], "members": [{"member": "e⁻ + SnCl → Sn⁺ + Cl + 2 e⁻", "ωB97M-V": 10.92, "PBE0-D3(BJ)": 11.04, "r²SCAN-D4": 11.21, "B2GP-PLYP-D3(BJ)": 10.92, "CCSD(T)": 10.94}, {"member": "e⁻ + SnCl2 → SnCl⁺ + Cl + 2 e⁻", "ωB97M-V": 11.07, "PBE0-D3(BJ)": 11.11, "r²SCAN-D4": 11.21, "B2GP-PLYP-D3(BJ)": 11.03, "CCSD(T)": 11.06}, {"member": "e⁻ + SnCl3 → SnCl2⁺ + Cl + 2 e⁻", "ωB97M-V": 11.79, "PBE0-D3(BJ)": 11.76, "r²SCAN-D4": 11.83, "B2GP-PLYP-D3(BJ)": 11.71, "CCSD(T)": 11.77}, {"member": "e⁻ + SnCl4 → SnCl3⁺ + Cl + 2 e⁻", "ωB97M-V": 12.23, "PBE0-D3(BJ)": 12.17, "r²SCAN-D4": 12.24, "B2GP-PLYP-D3(BJ)": 12.17, "CCSD(T)": 12.23}], "agreement": {"margin": 0.05, "all methods": {"on_each_member's_sign": {"agree": 4, "disagree": 0}, "on_each_pair's_order": {"agree": 5, "disagree": 0, "too_close_to_tell": 1}}, "PBE0-D3(BJ) against ωB97M-V": {"on_each_member's_sign": {"agree": 4, "disagree": 0}, "on_each_pair's_order": {"agree": 6, "disagree": 0}, "mean_difference": 0.0175, "mean_absolute_difference_as_percent_of_the_mean_size": 0.5, "mean_absolute_difference_in_changes_between_members_as_percent_of_their_mean_size": 13.1}, "r²SCAN-D4 against ωB97M-V": {"on_each_member's_sign": {"agree": 4, "disagree": 0}, "on_each_pair's_order": {"agree": 5, "disagree": 0, "too_close_to_tell": 1}, "mean_difference": 0.12, "mean_absolute_difference_as_percent_of_the_mean_size": 1.0, "mean_absolute_difference_in_changes_between_members_as_percent_of_their_mean_size": 20.2}, "B2GP-PLYP-D3(BJ) against ωB97M-V": {"on_each_member's_sign": {"agree": 4, "disagree": 0}, "on_each_pair's_order": {"agree": 6, "disagree": 0}, "mean_difference": -0.045, "mean_absolute_difference_as_percent_of_the_mean_size": 0.4, "mean_absolute_difference_in_changes_between_members_as_percent_of_their_mean_size": 5.6}, "CCSD(T) against ωB97M-V": {"on_each_member's_sign": {"agree": 4, "disagree": 0}, "on_each_pair's_order": {"agree": 6, "disagree": 0}, "mean_difference": -0.0025, "mean_absolute_difference_as_percent_of_the_mean_size": 0.1, "mean_absolute_difference_in_changes_between_members_as_percent_of_their_mean_size": 2.8}}}, {"quantity": "the threshold at 0 K of dissociative attachment, with the electron on what remains, in eV", "methods_and_checks": ["A threshold is the least energy that an electron has to bring for the parts at rest, with no barrier or resonance calculated, and a negative one means that the step gives out energy. Single points in PySCF, in a triple-zeta basis with diffuse functions (quadruple zeta for CCSD(T)), on ωB97X-D3(BJ) structures, with a shared spin–orbit shift and, unless the value is vertical, zero-point energy. A member may never have been made. Each ion has the lowest form that any start reached. Other isomers weren't searched for, and may lie lower. Thresholds of attachment aren't checked against measurements."], "members": [{"member": "e⁻ + SnCl → Sn⁻ + Cl", "ωB97M-V": 2.77, "PBE0-D3(BJ)": 2.64, "r²SCAN-D4": 2.6, "B2GP-PLYP-D3(BJ)": 2.73, "CCSD(T)": 2.57}, {"member": "e⁻ + SnCl2 → SnCl⁻ + Cl", "ωB97M-V": 2.61, "PBE0-D3(BJ)": 2.54, "r²SCAN-D4": 2.52, "B2GP-PLYP-D3(BJ)": 2.6, "CCSD(T)": 2.53}, {"member": "e⁻ + SnCl3 → SnCl2⁻ + Cl", "ωB97M-V": 0.25, "PBE0-D3(BJ)": 0.3, "r²SCAN-D4": 0.36, "B2GP-PLYP-D3(BJ)": 0.18, "CCSD(T)": 0.19}, {"member": "e⁻ + SnCl4 → SnCl3⁻ + Cl", "ωB97M-V": -0.53, "PBE0-D3(BJ)": -0.51, "r²SCAN-D4": -0.51, "B2GP-PLYP-D3(BJ)": -0.64, "CCSD(T)": -0.54}], "agreement": {"margin": 0.05, "all methods": {"on_each_member's_sign": {"agree": 4, "disagree": 0}, "on_each_pair's_order": {"agree": 5, "disagree": 0, "too_close_to_tell": 1}}, "PBE0-D3(BJ) against ωB97M-V": {"on_each_member's_sign": {"agree": 4, "disagree": 0}, "on_each_pair's_order": {"agree": 6, "disagree": 0}, "mean_difference": -0.0325, "mean_absolute_difference_as_percent_of_the_mean_size": 4.4, "mean_absolute_difference_in_changes_between_members_as_percent_of_their_mean_size": 5.1}, "r²SCAN-D4 against ωB97M-V": {"on_each_member's_sign": {"agree": 4, "disagree": 0}, "on_each_pair's_order": {"agree": 6, "disagree": 0}, "mean_difference": -0.0325, "mean_absolute_difference_as_percent_of_the_mean_size": 6.3, "mean_absolute_difference_in_changes_between_members_as_percent_of_their_mean_size": 7.7}, "B2GP-PLYP-D3(BJ) against ωB97M-V": {"on_each_member's_sign": {"agree": 4, "disagree": 0}, "on_each_pair's_order": {"agree": 6, "disagree": 0}, "mean_difference": -0.0575, "mean_absolute_difference_as_percent_of_the_mean_size": 3.7, "mean_absolute_difference_in_changes_between_members_as_percent_of_their_mean_size": 2.7}, "CCSD(T) against ωB97M-V": {"on_each_member's_sign": {"agree": 4, "disagree": 0}, "on_each_pair's_order": {"agree": 5, "disagree": 0, "too_close_to_tell": 1}, "mean_difference": -0.0875, "mean_absolute_difference_as_percent_of_the_mean_size": 5.7, "mean_absolute_difference_in_changes_between_members_as_percent_of_their_mean_size": 4.8}}}]}